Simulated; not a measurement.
{"formula": "Na2Mg3Cl8", "space_group": "R-3m", "property": "effective masses", "method": {"name": "r²SCAN without spin–orbit coupling or phonons, as the bare bands' conductivity masses, averaged over each edge's carriers at 300 K", "program": "The DFT code and BoltzTraP2 26.3.1", "known_error": "We have no test on bands as narrow as its holes', whose masses depend strongly on the functional, and whose real carriers often hop as small polarons, while in our tests the electrons' masses of 12 semiconductors were 8% off HSE06's."}, "notes": ["A carrier's mass is the harmonic mean over directions.", "The distance to the next band is the least at one k-point, among the states within 0.1 eV of the edge.", "Coordinates of k are in the reciprocal axes of the conventional cell.", "The remaining notes are on the crystal's structure and ground state.", "The gap of a halide in r²SCAN is typically 25 to 35% too narrow, by our tests."], "values": {"electron_mass_mₑ": 0.41, "electron_masses_by_direction_mₑ": {"in the ab plane": 0.4, "along c": 0.42}, "electron_density_of_states_mass_mₑ": 0.4, "effective_density_of_conduction_states_at_300_K_per_cm3": 6.4e+18, "conduction_bottom_at": "Γ", "distance_to_the_next_conduction_band_eV": 1.43, "hole_mass_mₑ": 4.7, "hole_masses_by_direction_mₑ": {"in the ab plane": 3.6, "along c": 13}, "hole_density_of_states_mass_mₑ": 14, "effective_density_of_valence_states_at_300_K_per_cm3": 1.4e+21, "valence_top_at": "zone-boundary point k = (0, 0.5, 1)", "distance_to_the_next_valence_band_eV": 0.0}, "structure": {"cell": {"a": 7.353, "c": 19.523}, "sites": [["Na", "6c", 0, 0, 0.3417], ["Mg", "9d", 0.5, 0, 0.5], ["Cl", "6c", 0, 0, 0.0963], ["Cl", "18h", 0.1585, 0.8415, 0.2388]], "relaxed_in": "r²SCAN", "starting_structure": "a calculated one, made by putting other elements into a structure from the Materials Project or the Crystallography Open Database and relaxing it with the learned potential PET-OMat"}, "ground_state": {"method": "r²SCAN", "program": "dft", "energy_above_hull_meV_per_atom": 1, "magnetic_order": "none"}, "run_times": {"this_property": ["r²SCAN single point with band energies, 2 runs (13 atoms, 3×3×3 k-mesh): 9 s (bands at 7 k-points) and 18 s (bands at 32 k-points) on 4 vCPUs (Intel Xeon).", "r²SCAN single point with band energies, 4 runs (13 atoms, 3×3×3 k-mesh): from 12 s (bands at 197 k-points) to 20 s (bands at 320 k-points) on 16 vCPUs (Intel Xeon), summing to 70 s.", "BoltzTraP2, band interpolation and Boltzmann transport (13 atoms, 6 bands, 467 irreducible k-points): 16 s on 4 vCPUs (AMD EPYC).", "Together these used 22 vCPU-minutes."]}}